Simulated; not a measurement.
{"formula": "AgBi2InS5", "space_group": "Cmc2_1", "property": "point defect", "of": {"defect": "F on S's site", "site": ["S", "4a", 0, 0.4347, 0.9328]}, "method": {"name": "HSE06 supercell at one k-point, with the atoms held where r²SCAN left them after a search in PBEsol, and corrected for its size", "program": "VASP 6.6.1, with our DFT code for the band gap and the permittivities, and pydefect 0.10.1 for the correction"}, "notes": ["Only the nearest neighbours are listed, so longer bonds may be left out.", "The remaining notes are on the crystal's structure and ground state.", "r²SCAN puts Cu's and Ag's filled d levels too high, so such a compound's gap is typically 0.6 to 1.1 eV too narrow, and can close.", "With spin–orbit coupling a gap in r²SCAN is usually too narrow, so it needn't be nearer the real one than the gap without."], "structure": {"cell": {"a": 3.923, "b": 17.691, "c": 12.714}, "sites": [["Ag", "4a", 0, 0.0124, 0], ["Bi", "4a", 0, 0.347, 0.2778], ["Bi", "4a", 0, 0.4047, 0.7338], ["In", "4a", 0, 0.2937, 0.9828], ["S", "4a", 0, 0.0033, 0.6972], ["S", "4a", 0, 0.1453, 0.924], ["S", "4a", 0, 0.2064, 0.329], ["S", "4a", 0, 0.2192, 0.6136], ["S", "4a", 0, 0.4347, 0.9328]], "relaxed_in": "r²SCAN", "starting_structure": "a calculated one from the Alexandria database"}, "values": {"host_band_gap_eV": 1.86, "stable_charges": [1, -1], "further_charges_may_be_stable": true, "transition_levels": [{"charges": "+1/-1", "above_valence_band_eV": 1.52, "below_conduction_band_eV": 0.34}]}, "ground_state": {"method": "r²SCAN", "program": "our DFT code", "energy_above_hull_meV_per_atom": 46, "magnetic_order": "none"}, "notes_on_the_results": {"notes": ["Charges from +1 to −1 were calculated, in a supercell of 54 atoms whose images lie 10.6 Å apart. There, at one mean-value k-point, away from Γ, VASP relaxed 15 defect structures with PBEsol, and then, with r²SCAN, the best at each charge that the defect held. A relaxation stops, often at its first step in the second functional, once it is predicted to gain under 4 meV more in the first or 8 meV in the second, and that gain is counted. One that runs out of steps may have up to 50 meV left. The size correction (after Kumagai and Oba) uses a static permittivity of 16 to 84 by axis. Of three sites it is on the one that is lowest at a charge of +1, by 0.05 and 0.20 eV in PBEsol. Its other charges were started only there, and on another site its levels may differ. Of the five sites that S has, only three were calculated.", "VASP then ran HSE06 on three of the defect's structures and on the perfect cell, with the atoms held. Those are the states that were stable in r²SCAN or might become so, and the hybrid hasn't tested any other charge. The valence-band top is the perfect cell's highest level, moved by r²SCAN's step from its k-point to the true top, and the gap of 1.9 eV is HSE06's by our DFT code. These values leave out spin–orbit coupling, which narrows the ground state's gap by 0.33 eV.", "As the Fermi level rises through the gap, the defect's charge goes from +1 to −1. (+1/−1) lies 1.52 eV above the valence-band top and 0.34 eV below the conduction-band bottom. It takes more than one electron at once, but there the charge 0 lies 0.00 eV higher, so near that a negative U isn't shown.", "Counting from the valence-band top, the study from r²SCAN's energies, in the same gap, has (+1/0) at 1.33 eV; (0/−1) unsettled at 1.61 eV. That study's energy at a charge of 0 isn't plain r²SCAN's, whose self-interaction tends to spread a carrier. The trapped electron's energy is taken from its orbital, as calculated in the same structure without that carrier.", "At a charge of +1, it has 1 Bi at 2.25 Å and 1 In at 2.31 Å, where S had 2 Ag at 2.54 Å, 1 In at 2.57 Å and 1 Bi at 2.59 Å (of which 2 Ag are now 3.16 Å away), and lies 0.6 Å off the site. At a charge of −1, it has 1 Bi at 2.15 Å and 1 In at 2.42 Å, where S had 2 Ag at 2.54 Å, 1 In at 2.57 Å and 1 Bi at 2.59 Å (of which 2 Ag are now 3.01 to 3.12 Å away), and lies 0.9 Å off the site, and one In atom has moved 1.1 Å towards the defect's site.", "With self-interaction taken out, the study in r²SCAN traps an electron 0.53 eV from the conduction-band bottom, at a charge of 0. Methods can differ by half an eV or more on such a carrier, even on one structure."], "on_the_method": {"known_error": "Twenty donors' levels were 0.13 eV from measured ones on average, but the eight deeper than 0.1 eV were 0.3 off and the worst 1.2."}}, "run_times": {"this_property": ["Our DFT code, r²SCAN single point (18 atoms, 24 k-points): 15 s on 4 vCPUs (AMD EPYC).", "Our DFT code, HSE06 single point with band energies (18 atoms, 60 k-points, bands at 3 k-points): 4.1 min on 32 vCPUs (Intel Xeon).", "Our DFT code, r²SCAN single point with band energies (18 atoms, 81 k-points, bands at 4 k-points): 27 s on 4 vCPUs (AMD EPYC).", "Our DFT code, r²SCAN DFPT Γ-point phonons, permittivity and Born charges with their ground state (18 atoms, 81 k-points, further k-points of its own for the field's response): 2.9 min on 16 vCPUs (AMD EPYC).", "Our DFT code, r²SCAN DFPT Γ-point phonons with their ground state (18 atoms, 240 k-points): 4.5 min on 16 vCPUs (AMD EPYC).", "pydefect, finite-size charge corrections, 19 runs: 2 to 3 s each on 4 vCPUs (AMD EPYC), summing to 43 s.", "Its runs, timed or not, include those on the perfect crystal, and the semilocal search for the defect's structures."]}}